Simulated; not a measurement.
{"property": "capture of carriers at a defect's level", "host": "zinc-blende GaAs", "formula": "GaAs", "space_group": "F-43m", "defect": "N on a site of As next to Si on a site of Ga", "symbol": "N_As–Si_Ga", "level": "(0/-1)", "method": "Every value is calculated by DFT, and not measured, in our plane-wave PAW DFT code. Each is under its method's name: the screened hybrid HSE06; DD-r²SCAN, which is r²SCAN with a share of 1/ε∞ = 0.086 of unscreened exact exchange; the middle-range hybrid HISS; or plain r²SCAN, whose gap is too narrow. The cell has 216 sites, on r²SCAN's lattice, with one mean-value k-point and smooth cutoffs centred on 480 eV (HSE06 and HISS) and 510 eV (DD-r²SCAN and r²SCAN). The defect's runs and the band edges take large frozen cores for As. Each charge's start came from a search of many sites, shapes and spins in r²SCAN and HSE06, on an earlier build. HSE06 relaxed those starts. To find two states that a downhill path joins, one charge's structure is then given the other charge and relaxed. Each method relaxed both states at those spins, and followed each along the line through the minima, with closed shells kept unpolarised. Lower electronic states were searched for at both minima's structures, and not at the other points. The points take a looser SCF tolerance than the default, which moved a test's energy by under 0.2 meV. Where the carrier leaves its orbital on the defect, the difference of the two curves is extended as a straight line. Levels have Kumagai and Oba's correction (Phys. Rev. B 89, 195205), and count from that method's own band edges. The ions beyond the cell are added, as a second vibration that a point charge displaces, to the relaxation energies, Huang–Rhys factors, light, barriers and cross-sections. Cross-sections follow Alkauskas, Yan and Van de Walle (Phys. Rev. B 90, 075202), on each method's anharmonic curves. All take HSE06's electron–phonon coupling with the bands within 26 meV of the edge, uncorrected for the cell's charge, and a point charge's Sommerfeld factor at HSE06's harmonic mean mass. That analysis is by our own code. There is no spin–orbit coupling, dispersion term, vibrational entropy or narrowing of the gap by vibrations.", "lab_check": {"result": "This kind missed most of the marks that were set before it was compared with measurements. Only its levels passed. The figures are HSE06's, mostly for Si, Ge and GaN, and no gate oxide or silicon nitride was checked.", "levels": "Passed in HSE06 and DD-r²SCAN, and missed in the other two. 55 of 57 were found, and missed by 0.13 eV on average (10% of the gap), and by up to 0.67. DD-r²SCAN's missed by 0.13, HISS's by 0.18 and r²SCAN's by 0.28. Differences within a host missed by 0.14 eV, which is 90% of their mean size, though those over 0.2 eV had the right sign in 93% of pairs. The only three in oxides (Ga₂O₃ and ZnO) were all about 0.4 eV too shallow (34 to 71% of their depth). HSE06's gaps of GaN and AlN are 8% too narrow, and the other hybrids' 5 to 16% too wide. Oxides' gaps may be further off.", "relaxation_energies": "Missed. 20 were too large by 0.17 eV on average (53% of the measured mean), as an offset and not a factor, and the other hybrids' were larger still. In GaN about 0.07 eV of that comes from how the measured ones are defined. Changes within a host were good to 28%, and those over 0.1 eV had the right sign in 96% of pairs. Ten phonon energies were 37% too low, largely as they leave out the ions beyond the cell.", "light": "Missed. All 16 energies were too low, by 0.45 eV on average (17%; DD-r²SCAN's missed by 12% and HISS's by 11%) and by up to 1.3 in ZnO, though changes over 0.2 eV within a host all had the right sign. Ten widths in GaN were within 11% on average, but their order was unreliable.", "cross_sections": "Missed badly. 30 of 44 got a value. The 16 that release under three times their relaxation energy were off by a median factor of 10, and by up to 10⁵. The other 14 were off by a median factor of about 6,000, and by up to 10¹⁰ or more, nearly all too low, as were all 7 at attractive centres.", "barriers": "Missed. The cross-sections' own had a value for only 11, which missed by 0.02 eV on average, or as much as their size. Of the 16 classical barriers on the curves, 8 were under 0.1 eV, and the rest were 0.12 to 2.3 eV. So a high barrier or a small cross-section here doesn't show that the real capture is slow."}, "known_error": "A random sample, of 69 levels of 25 defects, was repeated in HSE06 in a cell about twice as large, at one k-point. In gaps over 2 eV the levels moved by 0.3% of the gap on average, the relaxation energies by 1.5% of their mean and the barriers by 5% of theirs. In narrower gaps those were 1.3%, 7% and 27%, the last mostly in a few cases. Cross-sections typically moved under twofold, but at worst by over 10⁵ (in Ge). By the later, fuller set of those repeats, about one in nine distances between the minima, and one in seven Huang–Rhys factors, moved by 10% or more. Searching 26 crossings in all coordinates changed their barriers by about 20% of their mean, and lowered 5 by over 0.1 eV. In a small cell, VASP's HSE06 repeated 172 sums of the two relaxation energies to 0.3% of their mean in the wider gaps, and to 0.5% in the narrower. In one more it ended in another electronic state, and was 55% higher. A barrier that rests on an extended curve is rough. Searching 61 defects again, with three times the random moves, found a lower state at 7 of their 183 stable charges (4%).", "definitions": "Q is the mass-weighted distance along the straight line from the higher charge's minimum (x = 0) to the lower's (x = 1). A charge's relaxation energy is its energy at the other's structure above its own minimum. Its phonon energy is from the cell's curvature along Q about that minimum, and its Huang–Rhys factor counts the phonons in its relaxation. A barrier on the curves is the least classical energy at which the two states meet, with the carrier at its band's edge. Tunnelling or a crossing off the line can make a real activation energy far lower, and a repulsive centre's field adds to it. Marcus's is (released − λ)²/4λ, for the mean relaxation energy λ, where the two are within twofold. A capture is inverted if it releases more than the final charge's relaxation energy. Light's energies are vertical ones, between the level and that band's edge. They're given where they lie in the gap and both charges keep the carrier on the defect, and don't show that it glows. A width is at half height, for a Gaussian. It takes one vibration along the line for all those in the cell, and so is narrower than they would give wherever soft and stiff ones both take part. A cross-section is for direct capture by many phonons alone, into one final structure, and is the coefficient over √(3kT/m), with the density-of-states mass. It leaves out capture through excited or hydrogen-like states, other vibrations, Auger capture and light, so a real one can be far larger. The carrier is taken to be in its band, though many oxides trap holes by themselves. A host's atom between the sites, with an empty site beside it, has sometimes just swung aside by about 1 Å, with its bonds whole. A small v is a vacancy.", "notes_with_values_in_HSE06_unless_they_name_another_method": ["Some of these results are doubtful; see the notes after them."], "band_gap_eV": {"HSE06": 1.35, "DD-r²SCAN": 1.35, "HISS": 1.72, "r²SCAN": 0.96}, "level_above_valence_band_eV": {"HSE06": 0.13, "DD-r²SCAN": 0.16, "HISS": 0.32}, "distance_between_the_minima_u½Å": {"HSE06": 3.85, "DD-r²SCAN": 3.55, "HISS": 4.25}, "longest_move_of_an_atom_Å": {"HSE06": 0.33, "DD-r²SCAN": 0.3, "HISS": 0.38}, "part_of_each_relaxation_energy_from_ions_beyond_the_cell_eV": 0.01, "states": [{"charge": 0, "net_spin_μB": 1, "structure_in_HSE06": "One Si lies between the sites, with 1 N at 1.71 Å, 3 Ga at 2.49 to 3.16 Å and 2 As at 2.57 Å. One N lies 0.68 Å from a 4-fold site of As, with 1 Si at 1.71 Å and 2 Ga at 1.96 Å. A 4-fold site of Ga is empty, 1.39 Å from the Si and 2.37 Å from the N. Those two atoms are 1.71 Å apart.", "relaxation_is_a_rough_one_from_an_extended_curve_in": "HSE06, DD-r²SCAN and HISS", "relaxation_energy_eV": {"HSE06": 0.27, "DD-r²SCAN": 0.23, "HISS": 0.36}, "phonon_energy_meV": {"HSE06": 11, "DD-r²SCAN": 10, "HISS": 13}, "Huang_Rhys_factor": {"HSE06": 25.0, "DD-r²SCAN": 22.0, "HISS": 27.0}}, {"charge": -1, "net_spin_μB": 0, "structure_in_HSE06": "One Si lies between the sites, with 1 N at 1.72 Å, 3 Ga at 2.49 to 3.17 Å and 2 As at 2.56 Å. One N lies 0.63 Å from a 4-fold site of As, with 1 Si at 1.72 Å and 2 Ga at 1.95 Å. A 4-fold site of Ga is empty, 1.36 Å from the Si and 2.40 Å from the N. Those two atoms are 1.72 Å apart.", "relaxation_energy_eV": {"HSE06": 0.36, "DD-r²SCAN": 0.32, "HISS": 0.46}, "phonon_energy_meV": {"HSE06": 14, "DD-r²SCAN": 15, "HISS": 15}, "Huang_Rhys_factor": {"HSE06": 24.0, "DD-r²SCAN": 21.0, "HISS": 30.0}}], "electron_capture": {"reaction": "N_As–Si_Ga(0) + e⁻ → N_As–Si_Ga(-1)", "centre": "neutral", "energy_released_eV": {"HSE06": 1.22, "DD-r²SCAN": 1.18, "HISS": 1.41}, "barrier_rests_on_an_extended_curve_in": "HSE06, DD-r²SCAN and HISS", "barrier_on_the_curves_eV": {"HSE06": 0.46, "DD-r²SCAN": 0.47, "HISS": "0.5 to 0.8, by where the extension begins"}, "Marcus's_barrier_eV": {"HSE06": 0.66, "DD-r²SCAN": 0.75, "HISS": 0.61}, "emitted_light_eV": {"HSE06": 0.87, "DD-r²SCAN": 0.86, "HISS": 0.95}, "its_width_at_0_K_eV": {"HSE06": 0.19, "DD-r²SCAN": 0.19, "HISS": 0.2}, "doubts_on_the_cross_section": "In HSE06 the capture releases over three times its relaxation energy, where one vibration gives far too little, and other routes usually take over.", "direct_multiphonon_cross_section_at_300_K_cm²": {"HSE06": 2.3e-22, "DD-r²SCAN": 1.5e-22}, "its_range_among_the_hybrids_in_decades": 0.2, "in_HSE06": {"coupling_eV_per_u½Å": 0.006, "coupling_taken_at": "N_As–Si_Ga(0)", "Sommerfeld_factor_at_300_K": 1.0, "coefficient_at_300_K_cm³_per_s": 1.1e-14, "cross_section_cm²": {"150 K": "under 1e-24", "450 K": 1.9e-20}, "its_activation_energy_near_300_K_eV": 0.32}}, "hole_capture": {"reaction": "N_As–Si_Ga(-1) + h⁺ → N_As–Si_Ga(0)", "centre": "attractive", "energy_released_eV": {"HSE06": 0.13, "DD-r²SCAN": 0.16, "HISS": 0.32}, "barrier_rests_on_an_extended_curve_in": "HSE06, DD-r²SCAN and HISS", "barrier_on_the_curves_eV": {"HSE06": 0.02, "DD-r²SCAN": 0.0, "HISS": 0.0}, "Marcus's_barrier_eV": {"HSE06": 0.03, "DD-r²SCAN": 0.01, "HISS": 0.01}, "absorbed_light_that_frees_the_carrier_eV": {"HSE06": 0.48, "DD-r²SCAN": 0.48, "HISS": 0.77}, "doubts_on_the_cross_section": "A value over 7.3e-14 cm² passes what s-wave scattering allows at 300 K, so it only shows that the capture is very fast.", "direct_multiphonon_cross_section_at_300_K_cm²": {"HSE06": 2.8e-13, "DD-r²SCAN": 5.8e-13, "HISS": 9.1e-13}, "its_range_among_the_hybrids_in_decades": 0.5, "in_HSE06": {"coupling_eV_per_u½Å": 0.038, "coupling_taken_at": "N_As–Si_Ga(0)", "Sommerfeld_factor_at_300_K": 4.5, "coefficient_at_300_K_cm³_per_s": 4.3e-06, "cross_section_cm²": {"150 K": 3.9e-13, "450 K": 2e-13}, "its_activation_energy_near_300_K_eV": -0.02}}, "agreement_between_methods": {"the_level_lies": {"in the gap's lower half": "HSE06, DD-r²SCAN and HISS"}, "the_lower_barrier_on_the_curves_is": {"the hole's": "HSE06 and DD-r²SCAN"}, "the_electron's_capture_is": {"inverted": "HSE06, DD-r²SCAN and HISS"}, "the_hole's_capture_is": {"not inverted": "HSE06, DD-r²SCAN and HISS"}, "range_of_λ_among_the_hybrids_as_percent_of_its_mean": 41}, "atoms_in_HSE06": {"orbital_that_takes_the_carrier": "By Löwdin's projections at x = 0.25 and one k-point, which can make like atoms differ, it has 46% on As3 (mostly p), 5% on As10 (mostly p) and 5% on As11 (mostly p), and 19% on the half of the atoms that is furthest from the defect.", "bonds_and_near_distances_that_change_most_Å_from_0_to_-1": ["Ga4–As8 2.451 → 2.481", "Ga5–As9 2.451 → 2.481", "Ga4–As4 2.440 → 2.469", "Ga5–As5 2.440 → 2.469", "Ga6–As6 2.447 → 2.475", "Ga6–As7 2.447 → 2.475"], "columns": "atom | place at x = 0, in Å from the defect's middle | move to x = 1, in Å | moments at x = 0 and 1, in μB | Bader charges likewise", "nearest_atoms": ["Si1 | -0.30 0.30 0.53 | 0.03 -0.03 0.00 | 0.01 0.00 | 1.27 1.29", "N1 | -0.37 0.37 -1.19 | -0.04 0.04 0.01 | 0.01 0.00 | -1.90 -1.90", "Ga1 | -1.82 -0.56 -2.11 | 0.01 -0.01 -0.01 | 0.00 0.00 | 1.09 1.09", "Ga2 | 0.56 1.82 -2.11 | 0.00 -0.01 -0.01 | 0.00 0.00 | 1.09 1.09", "As1 | -0.73 -1.85 1.86 | -0.02 0.01 0.02 | 0.02 0.00 | -0.80 -0.79", "As2 | 1.85 0.73 1.86 | -0.01 0.02 0.02 | 0.02 0.00 | -0.80 -0.79", "Ga3 | -2.04 2.04 1.00 | 0.03 -0.03 0.00 | 0.00 0.00 | 0.70 0.69", "As3 | 2.15 -2.15 -0.82 | -0.19 0.19 0.19 | 0.51 0.00 | -0.59 -0.70", "As4 | -0.70 -2.12 -3.62 | 0.03 -0.02 0.02 | 0.00 0.00 | -0.82 -0.82", "As5 | 2.12 0.70 -3.62 | 0.02 -0.03 0.02 | 0.00 0.00 | -0.82 -0.82", "Ga4 | 0.68 -3.53 -2.19 | 0.12 0.07 0.07 | 0.02 0.00 | 0.80 0.79", "Ga5 | 3.53 -0.68 -2.19 | -0.07 -0.12 0.07 | 0.02 0.00 | 0.80 0.79", "Ga6 | 3.53 -3.53 0.64 | -0.06 0.06 -0.11 | 0.02 0.00 | 0.80 0.78", "As6 | 2.08 -4.90 2.05 | 0.02 0.02 -0.03 | 0.00 0.00 | -0.81 -0.82", "As7 | 4.90 -2.08 2.05 | -0.02 -0.02 -0.03 | 0.00 0.00 | -0.81 -0.82", "As8 | -0.75 -4.91 -0.75 | 0.03 0.02 -0.02 | 0.00 0.00 | -0.81 -0.82", "As9 | 4.91 0.75 -0.75 | -0.02 -0.03 -0.02 | 0.00 0.00 | -0.81 -0.82", "As10 | 2.12 -4.95 -3.60 | 0.00 0.01 0.01 | 0.05 0.00 | -0.80 -0.82", "As11 | 4.95 -2.12 -3.60 | -0.01 0.00 0.01 | 0.05 0.00 | -0.80 -0.82"]}, "curves_in_HSE06": {"columns": "x | Q in u½Å | the cell's energy in eV above its own minimum, of N_As–Si_Ga(0) | of N_As–Si_Ga(-1). Brackets mark a point that the curve leaves out, as one charge's electrons are changing their state there or before it, and a dash one that wasn't obtained.", "points": ["-3.04 | -11.70 | 2.607 | –", "-2.26 | -8.70 | 1.401 | (2.768)", "-1.52 | -5.86 | 0.613 | (1.852)", "-0.91 | -3.51 | 0.207 | 1.154", "0.00 | 0.00 | 0.000 | 0.342", "0.25 | 0.96 | 0.010 | 0.196", "0.50 | 1.93 | (0.033) | 0.088", "0.75 | 2.89 | (0.054) | 0.022", "1.00 | 3.85 | (0.075) | 0.000", "1.63 | 6.26 | (0.254) | 0.149", "2.25 | 8.67 | (0.718) | 0.612", "2.87 | 11.05 | (1.504) | 1.406", "3.52 | 13.56 | (2.680) | 2.592"]}, "host_crystal": {"primitive_cell_Å": ["2.8340 -2.8341 0.0000", "-2.8340 0.0000 -2.8340", "2.8340 2.8341 0.0000"], "supercell_matrix": [[3, 6, 3], [3, 0, 3], [3, 0, -3]], "nearest_image_Å": 17, "means_over_directions_in_r²SCAN": {"optical_permittivity": 11.67, "static_permittivity": 13.6, "mean_longitudinal_optical_phonon_meV": 36}, "masses_of_one_band_and_valley_in_HSE06": {"electron": {"density_of_states": 0.061, "harmonic_mean": 0.061}, "hole": {"density_of_states": 0.58, "harmonic_mean": 0.13}}}, "notes_on_the_results": {"notes_with_values_in_HSE06_unless_they_name_another_method": ["This N_As–Si_Ga(0) lies 0.96 eV above the lowest that was found at that charge, and so is metastable. The level between the two charges' lowest states is at 1.09 eV from the valence band's edge.", "In N_As–Si_Ga(0), Si has left its site.", "N_As–Si_Ga(0) is never the lowest charge (a negative U), by at least 0.08 eV: +1 and -1 are equal at 1.17 eV from the valence band's edge.", "In N_As–Si_Ga(-1), Si has left its site.", "In HISS the range of the electron's barrier includes an extension from a point at which two orbitals seem to mix, which tends to be too high.", "In r²SCAN a carrier spread over the cell on relaxing, so there are no values.", "In this host bonds that should be equal can come out slightly unequal. "]}, "run_times": ["HSE06 relaxation and search for lower electronic states in our DFT code, 4 runs (216 atoms): 41 to 64 s each on one H100.", "HSE06 in our DFT code: both charges' relaxations, the points of both curves, and the searches for lower electronic states (216 atoms): 459 s on one H100.", "HSE06 relaxation of the perfect supercell, and band edges in the primitive cell, in our DFT code (216 atoms): 14 s on one H200.", "HSE06 electron–phonon couplings with the band edges in our DFT code (216 atoms): 364 s on one H100.", "DD-r²SCAN in our DFT code: both charges' relaxations, the points of both curves, and the searches for lower electronic states (216 atoms): 540 s on one H100.", "DD-r²SCAN relaxation of the perfect supercell, and band edges in the primitive cell, in our DFT code (216 atoms): 17 s on one H100.", "HISS in our DFT code: both charges' relaxations, the points of both curves, and the searches for lower electronic states (216 atoms): 501 s on one H100.", "HISS relaxation of the perfect supercell, and band edges in the primitive cell, in our DFT code (216 atoms): 37 s on one H100.", "r²SCAN in our DFT code: both charges' relaxations, the points of both curves, and the searches for lower electronic states (216 atoms): 2,570 s on 32 vCPUs (Intel Xeon 6975P-C).", "r²SCAN relaxation of the perfect supercell, and band edges in the primitive cell, in our DFT code (216 atoms): 69 s on 32 vCPUs (AMD EPYC 9755)."]}